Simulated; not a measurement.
{"formula": "Mn5O8", "space_group": "C2/m", "property": "infrared spectrum", "method": {"name": "r²SCAN+U (U = 1.7 eV on Mn), from the harmonic vibrations at Γ and the Born charges, with those charges from Berry phases, and with the electronic permittivity in HSE06", "program": "dft", "known_error": "In our tests of r²SCAN on 200 measured infrared and Raman lines of 41 crystals, half of the frequencies were within 1.6% and nine in ten within 7%, soft ones worst, but no intensity was compared with a measurement; none of those tests was on a magnet."}, "notes": ["By symmetry, the optical modes are 10Ag + 8Bg, seen in Raman spectra alone; and 7Au + 11Bu, seen in infrared spectra alone.", "The lines are at their harmonic, transverse frequencies. Stability away from Γ wasn't calculated. Intensities are areas, averaged over directions and for a mole of the formula as it's written. A relative one has the largest as 100, and is null where symmetry forbids the line. Brackets give the direction of the field that is absorbed. Only the main shares of the kinetic energy are given. A line with no motion named may still stretch bonds.", "The remaining notes are on the crystal's structure and ground state.", "In our tests on oxides, the gap in r²SCAN with a U missed measured ones by 0.5 eV on average, and was about as often too wide as too narrow.", "r²SCAN+U can choose the wrong magnetic order, or give one to a crystal that really has none."], "caution": "Some of these results are doubtful; see the notes after them.", "structure": {"cell": {"a": 10.358, "b": 5.731, "c": 4.876, "beta": 109.28}, "sites": [["Mn", "2a", 0, 0, 0], ["Mn", "4h", 0, 0.2595, 0.5], ["Mn", "4i", 0.2809, 0, 0.8439], ["O", "4i", 0.1026, 0, 0.4073], ["O", "4i", 0.3944, 0, 0.5643], ["O", "8j", 0.1097, 0.2252, 0.8942]], "relaxed_in": "r²SCAN+U (U = 1.7 eV on Mn)", "starting_structure": "a measured one from the Crystallography Open Database"}, "values": {"infrared_active_lines": 18, "strongest_line_cm-1": 437, "its_intensity_km_per_mol": 2425, "total_intensity_km_per_mol": 11285, "highest_polar_longitudinal_frequency_cm-1": 731, "lines": [{"frequency_cm-1": 175, "symmetry": "Ag", "relative_intensity": null, "raman_active": true, "kinetic_energy": "Mn 98%"}, {"frequency_cm-1": 177, "symmetry": "Bg", "relative_intensity": null, "raman_active": true, "kinetic_energy": "Mn 94%"}, {"frequency_cm-1": 182, "symmetry": "Au (∥ b)", "relative_intensity": 3, "raman_active": false, "kinetic_energy": "Mn 90%"}, {"frequency_cm-1": 197, "symmetry": "Bu (⊥ b)", "relative_intensity": 5, "raman_active": false, "kinetic_energy": "Mn 88%"}, {"frequency_cm-1": 197, "symmetry": "Ag", "relative_intensity": null, "raman_active": true, "kinetic_energy": "Mn 95%"}, {"frequency_cm-1": 224, "symmetry": "Bu (⊥ b)", "relative_intensity": 16, "raman_active": false, "kinetic_energy": "Mn 71%, O 29%"}, {"frequency_cm-1": 234, "symmetry": "Bg", "relative_intensity": null, "raman_active": true, "kinetic_energy": "O 59%, Mn 41%"}, {"frequency_cm-1": 243, "symmetry": "Bu (⊥ b)", "relative_intensity": 11, "raman_active": false, "kinetic_energy": "Mn 78%, O 22%"}, {"frequency_cm-1": 277, "symmetry": "Ag", "relative_intensity": null, "raman_active": true, "kinetic_energy": "O 94%"}, {"frequency_cm-1": 297, "symmetry": "Au (∥ b)", "relative_intensity": 6, "raman_active": false, "kinetic_energy": "Mn 79%, O 21%"}, {"frequency_cm-1": 302, "symmetry": "Bg", "relative_intensity": null, "raman_active": true, "kinetic_energy": "Mn 72%, O 28%"}, {"frequency_cm-1": 316, "symmetry": "Bg", "relative_intensity": null, "raman_active": true, "kinetic_energy": "Mn 54%, O 46%"}, {"frequency_cm-1": 335, "symmetry": "Bu (⊥ b)", "relative_intensity": 4, "raman_active": false, "kinetic_energy": "O 69%, Mn 31%"}, {"frequency_cm-1": 347, "symmetry": "Au (∥ b)", "relative_intensity": 0, "raman_active": false, "kinetic_energy": "O 93%"}, {"frequency_cm-1": 387, "symmetry": "Bu (⊥ b)", "relative_intensity": 31, "raman_active": false, "kinetic_energy": "O 75%, Mn 25%"}, {"frequency_cm-1": 421, "symmetry": "Ag", "relative_intensity": null, "raman_active": true, "kinetic_energy": "O 72%, Mn 28%"}, {"frequency_cm-1": 434, "symmetry": "Bg", "relative_intensity": null, "raman_active": true, "kinetic_energy": "O 96%", "motion": "stretches Mn–O"}, {"frequency_cm-1": 437, "symmetry": "Au (∥ b)", "relative_intensity": 100, "raman_active": false, "kinetic_energy": "O 78%, Mn 22%", "motion": "stretches Mn–O"}, {"frequency_cm-1": 441, "symmetry": "Bu (⊥ b)", "relative_intensity": 27, "raman_active": false, "kinetic_energy": "Mn 73%, O 27%"}, {"frequency_cm-1": 444, "symmetry": "Ag", "relative_intensity": null, "raman_active": true, "kinetic_energy": "O 56%, Mn 44%"}, {"frequency_cm-1": 469, "symmetry": "Bu (⊥ b)", "relative_intensity": 47, "raman_active": false, "kinetic_energy": "O 80%, Mn 20%", "motion": "stretches Mn–O"}, {"frequency_cm-1": 492, "symmetry": "Bg", "relative_intensity": null, "raman_active": true, "kinetic_energy": "O 81%, Mn 19%", "motion": "stretches Mn–O"}, {"frequency_cm-1": 499, "symmetry": "Au (∥ b)", "relative_intensity": 76, "raman_active": false, "kinetic_energy": "O 83%, Mn 17%", "motion": "stretches Mn–O"}, {"frequency_cm-1": 503, "symmetry": "Ag", "relative_intensity": null, "raman_active": true, "kinetic_energy": "O 96%", "motion": "stretches Mn–O"}, {"frequency_cm-1": 515, "symmetry": "Bg", "relative_intensity": null, "raman_active": true, "kinetic_energy": "O 92%", "motion": "stretches Mn–O"}, {"frequency_cm-1": 517, "symmetry": "Bu (⊥ b)", "relative_intensity": 47, "raman_active": false, "kinetic_energy": "O 94%", "motion": "stretches Mn–O"}, {"frequency_cm-1": 533, "symmetry": "Ag", "relative_intensity": null, "raman_active": true, "kinetic_energy": "O 91%"}, {"frequency_cm-1": 562, "symmetry": "Au (∥ b)", "relative_intensity": 8, "raman_active": false, "kinetic_energy": "O 88%", "motion": "stretches Mn–O"}, {"frequency_cm-1": 569, "symmetry": "Bu (⊥ b)", "relative_intensity": 25, "raman_active": false, "kinetic_energy": "O 73%, Mn 27%", "motion": "stretches Mn–O"}, {"frequency_cm-1": 595, "symmetry": "Ag", "relative_intensity": null, "raman_active": true, "kinetic_energy": "O 89%", "motion": "stretches Mn–O"}, {"frequency_cm-1": 600, "symmetry": "Bg", "relative_intensity": null, "raman_active": true, "kinetic_energy": "O 91%", "motion": "stretches Mn–O"}, {"frequency_cm-1": 612, "symmetry": "Bu (⊥ b)", "relative_intensity": 7, "raman_active": false, "kinetic_energy": "O 83%, Mn 17%", "motion": "stretches Mn–O"}, {"frequency_cm-1": 620, "symmetry": "Au (∥ b)", "relative_intensity": 7, "raman_active": false, "kinetic_energy": "O 95%", "motion": "stretches Mn–O"}, {"frequency_cm-1": 643, "symmetry": "Ag", "relative_intensity": null, "raman_active": true, "kinetic_energy": "O 99%", "motion": "stretches Mn–O"}, {"frequency_cm-1": 653, "symmetry": "Bu (⊥ b)", "relative_intensity": 44, "raman_active": false, "kinetic_energy": "O 72%, Mn 28%", "motion": "stretches Mn–O"}, {"frequency_cm-1": 694, "symmetry": "Ag", "relative_intensity": null, "raman_active": true, "kinetic_energy": "O 94%", "motion": "stretches Mn–O"}]}, "ground_state": {"method": "r²SCAN+U", "program": "dft", "energy_above_hull_meV_per_atom": 0, "magnetic_order": "antiferromagnetic", "kind_of_order_is_decided_in_this_method": false}, "notes_on_the_results": {"notes": ["The field's k-mesh was a little too coarse. So HSE06's response is corrected by half of the change that PBEsol+U shows from that mesh to a converged one, since HSE06's electronic permittivity changed by about that share in our tests. Uncorrected, the mean electronic permittivity is 5.89. In our tests HSE06's electronic permittivity was 5% below the measured one in MnO, and 7 to 25% below PBEsol+U's in four oxides.", "The Born charges, as means over directions and each element's atoms, are 3.39 for Mn and −2.12 for O."]}, "run_times": {"this_property": ["r²SCAN+U finite-difference Γ-point phonons with their ground state (26 atoms, 60 k-points, spin-polarised): 22 min on 16 vCPUs (AMD EPYC).", "r²SCAN+U single point with Berry-phase polarisation, 24 runs (26 atoms, 90 k-points, spin-polarised): 1.7 to 3.8 min each on 16 vCPUs (AMD EPYC), summing to 68 min.", "HSE06 single point (26 atoms, 16 k-points, spin-polarised): 30 s on 16 vCPUs (AMD EPYC).", "HSE06 DFPT permittivity and Born charges with their ground state (26 atoms, 16 k-points, spin-polarised): 25 min on 32 vCPUs (AMD EPYC).", "PBEsol+U single point (26 atoms, 36 k-points, spin-polarised): 16 s on 4 vCPUs (AMD EPYC).", "PBEsol+U single point (26 atoms, 144 k-points, spin-polarised): 14 s on 16 vCPUs (AMD EPYC).", "PBEsol+U single point with band energies, 3 runs (26 atoms, 144 k-points, spin-polarised): from 17 s (bands at 10 k-points) to 34 s (bands at 104 k-points) on 16 vCPUs (AMD EPYC), summing to 70 s.", "PBEsol+U DFPT permittivity and Born charges with their ground state (26 atoms, 16 k-points, spin-polarised): 2.3 min on 16 vCPUs (AMD EPYC).", "PBEsol+U DFPT permittivity and Born charges with their ground state (26 atoms, 96 k-points, 384-point k-mesh for the field's response in a reduced basis, spin-polarised): 6.8 min on 32 vCPUs (AMD EPYC).", "Together these used 42 vCPU-hours."]}}